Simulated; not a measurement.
{"formula": "Ag2HgGeTe4", "space_group": "I-4", "property": "surface energy and band edges", "of": {"face": "(1 0 1)", "terminations": ["half a plane of Ag, with Te at 0.78 Å beneath it as cut", "half a plane of Ag, with Te at 0.84 Å beneath it as cut"]}, "method": {"name": "r²SCAN+rVV10 on a slab", "program": "dft"}, "notes": ["The cut leaves half of one plane on each side, and a face that ends in a whole plane can have very different values.", "The cut breaks 6.7 Ag–Te (2.75 to 2.79 Å) and 2.2 Hg–Te (2.82 Å) bonds per nm², for the two new faces together.", "The slab's two sides differ, so its energy and stress are their means, and any pair of numbers is in the order of the terminations.", "The slab is bare and stoichiometric. A learned potential (PET-OMat) chose its cut.", "The values leave out spin–orbit coupling.", "The remaining notes are on the crystal's structure and ground state.", "r²SCAN+rVV10 puts Cu's and Ag's filled d levels too high, so such a compound's gap is typically 0.6 to 1.1 eV too narrow, and can close.", "With spin–orbit coupling a gap in r²SCAN+rVV10 is usually too narrow, so it needn't be nearer the real one than the gap without."], "caution": "Some of these results are doubtful; see the notes after them.", "structure": {"cell": {"a": 6.38, "c": 12.457}, "sites": [["Ag", "2a", 0, 0, 0], ["Ag", "2c", 0, 0.5, 0.25], ["Hg", "2b", 0, 0, 0.5], ["Ge", "2d", 0, 0.5, 0.75], ["Te", "8g", 0.2333, 0.2568, 0.8696]], "relaxed_in": "r²SCAN+rVV10", "starting_structure": "a calculated one, made by putting other elements into a structure from the Materials Project or the Crystallography Open Database and relaxing it with the learned potential PET-OMat", "slab": {"atoms": 64, "thickness_A": 22.7, "surface_cell": {"a": 6.38, "b": 14.0, "gamma": 90.0}}}, "values": {"mean_surface_energy_J_per_m2": null, "ionisation_energy_eV": null, "electron_affinity_eV": null}, "ground_state": {"method": "r²SCAN+rVV10", "program": "dft", "energy_above_hull_meV_per_atom": 7, "magnetic_order": "none"}, "notes_on_the_results": {"notes": ["As cut, the slab seems to have an electric field inside, from a polar cut or from charge that passes between its sides, and it wasn't relaxed. Another termination of this face needn't have one. Such a field tilts a slab's levels, and makes its energy depend on its thickness. So its figures are unreliable, and none is given as a value."], "on_the_method": {"known_error": "None applies, since it gives no value."}}, "run_times": {"this_property": ["The learned potential PET-OMat, first guess at the structure, which DFT may not use (8 atoms): 10 s on 4 vCPUs (AMD EPYC).", "The learned potential PET-OMat, screening and relaxations of candidate slabs, 5 runs (at most 128 atoms): from 60 s (1 face) to 3.1 min (14 faces) on 16 vCPUs, summing to 8.1 min.", "r²SCAN+rVV10 single point, 36 runs: from 12 s (24 atoms, 6 k-points, cell with vacuum) to 9.8 min (64 atoms, 36 k-points, cell with vacuum) on 16 vCPUs, summing to 68 min.", "r²SCAN+rVV10 single point, 5 runs (8 atoms): from 18 s (128 k-points) to 38 s (160 k-points) on 4 vCPUs (AMD EPYC), summing to 2.6 min.", "r²SCAN+rVV10 relaxation in a fixed cell, 9 runs (cell with vacuum): from 42 s (24 atoms, 9 k-points, 6 steps) to 4.2 min (80 atoms, 6 k-points, 8 steps) on 16 vCPUs (AMD EPYC), summing to 16 min.", "HSE06 single point with band energies, 2 runs (8 atoms, 75 k-points): 34 s (bands at 1 k-point) and 54 s (bands at 3 k-points) on 16 vCPUs (AMD EPYC).", "HSE06 single point (8 atoms, 75 k-points): 57 s on 16 vCPUs (AMD EPYC).", "r²SCAN+rVV10 single point with band energies (8 atoms, 75 k-points, bands at 1 k-point): 12 s on 4 vCPUs (AMD EPYC).", "r²SCAN+rVV10 single point with band energies, 3 runs (cell with vacuum): from 89 s (40 atoms, 16 k-points, bands at 17 k-points) to 4.4 min (80 atoms, 12 k-points, bands at 12 k-points) on 16 vCPUs (AMD EPYC), summing to 7.7 min.", "HSE06 single point, 2 runs (24 atoms, cell with vacuum): 2.0 min (6 k-points) and 2.6 min (9 k-points) on 16 vCPUs (AMD EPYC).", "Together these used 29 vCPU-hours.", "These runs were for 9 cuts of its faces together."]}}